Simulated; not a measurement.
{"material": "amorphous SrO on InAlAs₂", "family": "amorphous insulators on silicon, germanium and other cubic channels", "design": {"channel": "InAlAs2", "host": "Sr", "guest": null, "share": 0.4, "nitrogen": 0}, "what": "one periodic stack of amorphous SrO and InAlAs₂(001), with two interfaces", "formula": "Al24In24Sr69As40O81", "method": "A stack is periodic, with two abrupt interfaces on InAlAs₂(001), and has no native oxide, interlayer, hydrogen or fixed charge. Both of the channel's faces end in Al and In. The insulator has just enough extra anions to take the electrons of the faces' cut bonds. The channel is an unstrained, ordered cell of eight atoms, and not a random alloy. The insulator was melted and quenched between the faces by the learned potential PET-MAD, with every mass set to 25 u, under restraints that keep the channel whole, its back bonds free of anions, the anions apart and the film unpolarised. Then r²SCAN relaxed it for up to about eight steps at one k-point, with the channel's inner planes held, and lined up the two sides by the potentials at their atoms. The insulator's edges are medians over 6 cells of the glass alone, which PET-MAD quenched and r²SCAN relaxed. They are from PBE0 with 1/ε∞ of exact exchange, in one snapshot of PET-MAD's zero-point and 300 K vibrations. The channel's edges are HSE06's at r²SCAN's lattice, with the valence edge raised as spin–orbit coupling raises r²SCAN's. The code is our DFT code, but for the channel's lattice and spin–orbit shift and the glass's ε∞, which are VASP's.", "check_against_measurements": {"summary": "This method failed its check, against internal photoemission from one group on 12 channels and photoemission from seven groups on silicon. Between channels, a change in the insulator's conduction edge over the channel's valence edge was 0.68 eV off (root mean square), where 0.5 was allowed and predicting no change gives 0.70. A change of insulator was 0.69 eV off for electrons, against 0.64, and 0.87 for holes, against 0.92. Without silica, both were about twice as far off as predicting no change. Against internal photoemission, the conduction edges of insulators other than silica lay 0.5 eV too low on silicon, on average, and 0.5 eV too high on germanium. Barriers for holes were 0.7 eV too high on average, and Al₂O₃'s and HfO₂'s on silicon 0.9 to 2.3 eV too high. Nine of the alloy channels weren't compared, SiGe among them. The channel's gap, which the barrier for electrons subtracts, is unchecked, as are the density, the permittivity and the bonds.", "properties": {}}, "caveats": ["The potential feels no long-range field, and it sets where the ions near the interface end up, and so the interface's dipole. Melting eight pairs again in r²SCAN moved their mean barriers by up to 0.7 eV, and the standard errors leave that out.", "A stack has a gap if r²SCAN gives it over 0.3 eV at its one k-point. The others are averaged in, and the mean is unsound if they are the majority.", "By our own rule, a cell is partly crystallised if its cations' strongest Bragg peak is over half a perfect crystal's. Glassy ones have 0.15 to 0.4 of it, and some lie between.", "The hybrid's gaps of these glasses can miss those of real films by about 2 eV either way. Silica's is 9.9 eV against a measured 8.9 (Afanas'ev and Stesmans, 2000)."], "this_stack": {"electron_barrier_ev": 1.38, "hole_barrier_ev": 1.384, "r2scan_gap_at_one_k_point_ev": 1.865}, "mean_of_all_stacks": {"electron_barrier_ev": 1.174, "hole_barrier_ev": 1.589, "percent_with_a_gap": 100.0}, "partly_crystallised": false, "strongest_bragg_peak_of_the_cations": 0.263, "mean_atom_of_the_channel_faces": {"bonds_to_insulator_anions": 2.0, "bonds_to_insulator_cations": 0.0, "bonds_along_the_face": 0.0, "share_with_under_four_bonds": 0.0}, "largest_force_left_ev_angstrom": 0.254, "quench_ps": 13.8, "structure_from_learned_potential": {"lattice_angstrom": [[11.771, 0.0, 0.0], [0.0, 11.771, 0.0], [0.0, 0.0, 38.518]], "sites_fractional": [["Al", 0.9595, 0.9886, 0.3792], ["In", 0.2603, 0.2828, 0.3853], ["Al", 0.9684, 0.4787, 0.383], ["In", 0.2643, 0.754, 0.3862], ["Al", 0.4737, 0.9811, 0.3868], ["In", 0.7572, 0.258, 0.3774], ["Al", 0.4764, 0.4804, 0.3875], ["In", 0.7489, 0.7577, 0.3757], ["As", 0.1089, 0.3775, 0.3451], ["As", 0.3773, 0.1267, 0.3487], ["As", 0.1129, 0.8716, 0.3479], ["As", 0.3854, 0.6215, 0.3464], ["As", 0.6, 0.3703, 0.3455], ["As", 0.8834, 0.1286, 0.3393], ["As", 0.597, 0.8763, 0.3441], ["As", 0.8828, 0.6209, 0.3428], ["Al", 0.0034, 0.252, 0.3044], ["In", 0.2471, 0.9989, 0.3071], ["Al", 0.0005, 0.7492, 0.306], ["In", 0.2476, 0.5008, 0.3063], ["Al", 0.4946, 0.2444, 0.3062], ["In", 0.7437, 0.9963, 0.3052], ["Al", 0.4944, 0.7456, 0.3055], ["In", 0.742, 0.4938, 0.3061], ["As", 0.1142, 0.125, 0.2674], ["As", 0.3858, 0.375, 0.2674], ["As", 0.1142, 0.625, 0.2674], ["As", 0.3858, 0.875, 0.2674], ["As", 0.6142, 0.125, 0.2674], ["As", 0.8858, 0.375, 0.2674], ["As", 0.6142, 0.625, 0.2674], ["As", 0.8858, 0.875, 0.2674], ["Al", 0.0, 0.0, 0.2292], ["In", 0.25, 0.25, 0.2292], ["Al", 0.0, 0.5, 0.2292], ["In", 0.25, 0.75, 0.2292], ["Al", 0.5, 0.0, 0.2292], ["In", 0.75, 0.25, 0.2292], ["Al", 0.5, 0.5, 0.2292], ["In", 0.75, 0.75, 0.2292], ["As", 0.1142, 0.375, 0.191], ["As", 0.3858, 0.125, 0.191], ["As", 0.1142, 0.875, 0.191], ["As", 0.3858, 0.625, 0.191], ["As", 0.6142, 0.375, 0.191], ["As", 0.8858, 0.125, 0.191], ["As", 0.6142, 0.875, 0.191], ["As", 0.8858, 0.625, 0.191], ["Al", 0.0, 0.25, 0.1528], ["In", 0.25, 0.0, 0.1528], ["Al", 0.0, 0.75, 0.1528], ["In", 0.25, 0.5, 0.1528], ["Al", 0.5, 0.25, 0.1528], ["In", 0.75, 0.0, 0.1528], ["Al", 0.5, 0.75, 0.1528], ["In", 0.75, 0.5, 0.1528], ["As", 0.1142, 0.125, 0.1146], ["As", 0.3858, 0.375, 0.1146], ["As", 0.1142, 0.625, 0.1146], ["As", 0.3858, 0.875, 0.1146], ["As", 0.6142, 0.125, 0.1146], ["As", 0.8858, 0.375, 0.1146], ["As", 0.6142, 0.625, 0.1146], ["As", 0.8858, 0.875, 0.1146], ["Al", 0.0056, 0.9992, 0.0774], ["In", 0.2489, 0.2517, 0.0728], ["Al", 0.0045, 0.4983, 0.0742], ["In", 0.2541, 0.7441, 0.0776], ["Al", 0.501, 0.0035, 0.0765], ["In", 0.7495, 0.2508, 0.0756], ["Al", 0.5052, 0.4996, 0.0771], ["In", 0.7531, 0.7454, 0.0751], ["As", 0.1243, 0.3877, 0.0296], ["As", 0.3958, 0.1258, 0.0339], ["As", 0.1239, 0.874, 0.0402], ["As", 0.4013, 0.631, 0.0404], ["As", 0.6213, 0.3852, 0.0362], ["As", 0.899, 0.1317, 0.0399], ["As", 0.6223, 0.8871, 0.039], ["As", 0.8892, 0.62, 0.0355], ["Al", 0.9802, 0.2616, 0.9956], ["In", 0.2827, 0.9599, 0.0015], ["Al", 0.0012, 0.7639, 0.0011], ["In", 0.3039, 0.5056, 0.9949], ["Al", 0.5035, 0.2798, 0.9952], ["In", 0.7901, 0.984, 0.0043], ["Al", 0.5036, 0.7642, 0.0012], ["In", 0.7667, 0.4827, 0.9934], ["O", 0.9435, 0.9641, 0.7115], ["Sr", 0.3014, 0.4568, 0.9018], ["Sr", 0.7258, 0.5318, 0.8833], ["Sr", 0.7423, 0.9963, 0.4346], ["O", 0.5615, 0.6992, 0.6079], ["O", 0.4387, 0.1469, 0.4974], ["O", 0.9793, 0.3909, 0.6894], ["O", 0.4372, 0.2818, 0.6139], ["Sr", 0.7821, 0.3117, 0.6048], ["Sr", 0.0512, 0.3792, 0.549], ["Sr", 0.2337, 0.7784, 0.9362], ["Sr", 0.7875, 0.6042, 0.598], ["O", 0.2073, 0.9816, 0.4773], ["Sr", 0.9897, 0.9905, 0.4985], ["O", 0.0448, 0.1931, 0.9614], ["Sr", 0.1106, 0.7543, 0.7569], ["O", 0.2292, 0.9986, 0.9506], ["Sr", 0.5633, 0.1301, 0.622], ["O", 0.2933, 0.2444, 0.907], ["O", 0.7531, 0.1909, 0.4259], ["O", 0.9031, 0.7275, 0.7675], ["Sr", 0.0356, 0.1085, 0.5882], ["Sr", 0.512, 0.4281, 0.8345], ["Sr", 0.8587, 0.3437, 0.8228], ["Sr", 0.2656, 0.6084, 0.6888], ["Sr", 0.7642, 0.9392, 0.8844], ["O", 0.5487, 0.8327, 0.4925], ["O", 0.7411, 0.5989, 0.4947], ["O", 0.7753, 0.0223, 0.4958], ["Sr", 0.0742, 0.2511, 0.8963], ["Sr", 0.3309, 0.6062, 0.7954], ["Sr", 0.1007, 0.039, 0.7423], ["O", 0.4028, 0.8482, 0.9794], ["Sr", 0.5007, 0.7105, 0.5461], ["Sr", 0.2431, 0.858, 0.8338], ["Sr", 0.9318, 0.6088, 0.5232], ["Sr", 0.6291, 0.1326, 0.8408], ["O", 0.5963, 0.7109, 0.9716], ["Sr", 0.2664, 0.2434, 0.8315], ["Sr", 0.0131, 0.4927, 0.7391], ["Sr", 0.7753, 0.7465, 0.9473], ["O", 0.3909, 0.8118, 0.793], ["O", 0.5398, 0.0354, 0.423], ["Sr", 0.8882, 0.7393, 0.6987], ["O", 0.6755, 0.7467, 0.8911], ["O", 0.2224, 0.2462, 0.5582], ["Sr", 0.4165, 0.8577, 0.7332], ["Sr", 0.1753, 0.7734, 0.497], ["O", 0.7597, 0.004, 0.9511], ["Sr", 0.4333, 0.2898, 0.5517], ["Sr", 0.0093, 0.5163, 0.951], ["Sr", 0.4123, 0.9625, 0.4715], ["O", 0.4622, 0.2267, 0.839], ["Sr", 0.7512, 0.5838, 0.7756], ["Sr", 0.6559, 0.4607, 0.5281], ["O", 0.1454, 0.0982, 0.6429], ["Sr", 0.5373, 0.7297, 0.4385], ["O", 0.5592, 0.5454, 0.4174], ["O", 0.2054, 0.0553, 0.8527], ["O", 0.8011, 0.5459, 0.9442], ["O", 0.6513, 0.207, 0.5631], ["Sr", 0.9672, 0.8232, 0.5902], ["O", 0.8745, 0.3462, 0.9782], ["O", 0.0044, 0.3106, 0.6101], ["Sr", 0.2155, 0.179, 0.4987], ["O", 0.2362, 0.8127, 0.6198], ["O", 0.2092, 0.5664, 0.7484], ["Sr", 0.2232, 0.6349, 0.583], ["O", 0.4983, 0.9666, 0.5823], ["O", 0.0022, 0.2141, 0.4997], ["O", 0.1239, 0.538, 0.5074], ["O", 0.3116, 0.7664, 0.5417], ["O", 0.0159, 0.5384, 0.4208], ["O", 0.3016, 0.4506, 0.8369], ["Sr", 0.44, 0.8351, 0.6369], ["O", 0.0957, 0.4502, 0.9018], ["Sr", 0.5919, 0.0403, 0.5312], ["O", 0.867, 0.3832, 0.3967], ["O", 0.0512, 0.2801, 0.8332], ["O", 0.2071, 0.7098, 0.4347], ["O", 0.4396, 0.7158, 0.6902], ["O", 0.0344, 0.9428, 0.7903], ["Sr", 0.039, 0.5112, 0.6414], ["O", 0.3888, 0.3562, 0.9789], ["O", 0.7354, 0.7406, 0.4289], ["O", 0.3063, 0.5931, 0.9489], ["Sr", 0.5591, 0.0079, 0.9549], ["O", 0.4752, 0.4973, 0.5565], ["O", 0.8124, 0.7523, 0.6412], ["O", 0.0626, 0.7073, 0.9648], ["O", 0.6661, 0.3479, 0.4791], ["O", 0.7246, 0.9444, 0.8218], ["O", 0.7969, 0.7654, 0.5581], ["Sr", 0.9963, 0.9893, 0.9373], ["O", 0.8785, 0.542, 0.8389], ["Sr", 0.485, 0.4849, 0.6177], ["Sr", 0.3488, 0.0348, 0.8935], ["O", 0.7721, 0.2101, 0.6612], ["Sr", 0.5424, 0.2397, 0.4471], ["Sr", 0.1974, 0.0259, 0.4189], ["Sr", 0.4932, 0.6769, 0.9177], ["Sr", 0.9774, 0.7398, 0.4267], ["Sr", 0.2799, 0.9387, 0.5713], ["O", 0.9694, 0.7863, 0.4848], ["Sr", 0.7752, 0.2161, 0.929], ["Sr", 0.8454, 0.9176, 0.7697], ["O", 0.6891, 0.4724, 0.637], ["Sr", 0.7413, 0.5011, 0.442], ["O", 0.3732, 0.8876, 0.4053], ["O", 0.5129, 0.4872, 0.8939], ["O", 0.9079, 0.1225, 0.8945], ["Sr", 0.0096, 0.0485, 0.8435], ["O", 0.9989, 0.0415, 0.4193], ["Sr", 0.9715, 0.2384, 0.4369], ["O", 0.9628, 0.877, 0.8836], ["O", 0.8332, 0.4003, 0.7642], ["O", 0.5993, 0.9504, 0.6585], ["Sr", 0.2455, 0.2077, 0.9657], ["O", 0.2251, 0.9043, 0.7218], ["Sr", 0.7916, 0.0097, 0.6685], ["Sr", 0.7571, 0.799, 0.498], ["Sr", 0.0923, 0.4958, 0.841], ["O", 0.3621, 0.8183, 0.8862], ["O", 0.8423, 0.4211, 0.5513], ["O", 0.8615, 0.8873, 0.3889], ["O", 0.5723, 0.6036, 0.8098], ["O", 0.0681, 0.6691, 0.6908], ["Sr", 0.1885, 0.507, 0.4509], ["Sr", 0.2391, 0.2819, 0.6218], ["O", 0.5689, 0.064, 0.8963], ["O", 0.7535, 0.594, 0.7135], ["Sr", 0.1327, 0.9032, 0.6651], ["O", 0.9041, 0.8628, 0.9863], ["Sr", 0.5581, 0.7897, 0.8332], ["O", 0.0826, 0.9478, 0.5523], ["Sr", 0.9459, 0.7399, 0.8346], ["Sr", 0.7706, 0.3931, 0.6981], ["Sr", 0.6342, 0.6632, 0.6696], ["O", 0.3744, 0.3957, 0.4073], ["Sr", 0.5088, 0.2781, 0.9043], ["O", 0.1393, 0.6891, 0.8196], ["Sr", 0.6945, 0.8725, 0.6026], ["Sr", 0.7943, 0.2294, 0.5122], ["O", 0.0144, 0.6145, 0.5853], ["O", 0.5775, 0.2124, 0.9627], ["Sr", 0.98, 0.2115, 0.6644], ["O", 0.2481, 0.4976, 0.6333], ["O", 0.1878, 0.2324, 0.4321], ["O", 0.7015, 0.3126, 0.8691], ["O", 0.8808, 0.0015, 0.6127]]}, "structure_after_r2scan": {"lattice_angstrom": [[11.771, 0.0, 0.0], [0.0, 11.771, 0.0], [0.0, 0.0, 38.518]], "sites_fractional": [["Al", 0.9578, 0.9847, 0.3784], ["In", 0.2652, 0.2859, 0.3851], ["Al", 0.9637, 0.4811, 0.3823], ["In", 0.2656, 0.754, 0.387], ["Al", 0.472, 0.9813, 0.3855], ["In", 0.7561, 0.2555, 0.3763], ["Al", 0.4851, 0.4786, 0.3861], ["In", 0.7416, 0.7547, 0.3774], ["As", 0.1095, 0.3795, 0.3456], ["As", 0.3768, 0.1285, 0.3475], ["As", 0.1116, 0.8677, 0.3475], ["As", 0.3869, 0.6218, 0.3469], ["As", 0.6009, 0.3667, 0.3435], ["As", 0.8861, 0.1281, 0.3387], ["As", 0.5965, 0.8754, 0.3437], ["As", 0.8781, 0.6231, 0.3426], ["Al", 0.0047, 0.2533, 0.3047], ["In", 0.2456, 0.9977, 0.3076], ["Al", 0.9986, 0.7484, 0.3062], ["In", 0.2488, 0.5019, 0.3069], ["Al", 0.4933, 0.2426, 0.3055], ["In", 0.744, 0.9955, 0.3058], ["Al", 0.494, 0.7449, 0.3057], ["In", 0.742, 0.493, 0.3061], ["As", 0.1142, 0.125, 0.2674], ["As", 0.3858, 0.375, 0.2674], ["As", 0.1142, 0.625, 0.2674], ["As", 0.3858, 0.875, 0.2674], ["As", 0.6142, 0.125, 0.2674], ["As", 0.8858, 0.375, 0.2674], ["As", 0.6142, 0.625, 0.2674], ["As", 0.8858, 0.875, 0.2674], ["Al", 0.0, 0.0, 0.2292], ["In", 0.25, 0.25, 0.2292], ["Al", 0.0, 0.5, 0.2292], ["In", 0.25, 0.75, 0.2292], ["Al", 0.5, 0.0, 0.2292], ["In", 0.75, 0.25, 0.2292], ["Al", 0.5, 0.5, 0.2292], ["In", 0.75, 0.75, 0.2292], ["As", 0.1142, 0.375, 0.191], ["As", 0.3858, 0.125, 0.191], ["As", 0.1142, 0.875, 0.191], ["As", 0.3858, 0.625, 0.191], ["As", 0.6142, 0.375, 0.191], ["As", 0.8858, 0.125, 0.191], ["As", 0.6142, 0.875, 0.191], ["As", 0.8858, 0.625, 0.191], ["Al", 0.0, 0.25, 0.1528], ["In", 0.25, 0.0, 0.1528], ["Al", 0.0, 0.75, 0.1528], ["In", 0.25, 0.5, 0.1528], ["Al", 0.5, 0.25, 0.1528], ["In", 0.75, 0.0, 0.1528], ["Al", 0.5, 0.75, 0.1528], ["In", 0.75, 0.5, 0.1528], ["As", 0.1142, 0.125, 0.1146], ["As", 0.3858, 0.375, 0.1146], ["As", 0.1142, 0.625, 0.1146], ["As", 0.3858, 0.875, 0.1146], ["As", 0.6142, 0.125, 0.1146], ["As", 0.8858, 0.375, 0.1146], ["As", 0.6142, 0.625, 0.1146], ["As", 0.8858, 0.875, 0.1146], ["Al", 0.0047, 0.9989, 0.0772], ["In", 0.2476, 0.2521, 0.0733], ["Al", 0.0043, 0.4971, 0.0741], ["In", 0.2546, 0.7435, 0.0774], ["Al", 0.5011, 0.0028, 0.0768], ["In", 0.7499, 0.2496, 0.0757], ["Al", 0.5057, 0.4979, 0.0769], ["In", 0.7532, 0.7446, 0.0757], ["As", 0.1212, 0.3839, 0.03], ["As", 0.3933, 0.1256, 0.0355], ["As", 0.1199, 0.871, 0.0405], ["As", 0.3999, 0.6273, 0.0403], ["As", 0.6185, 0.3798, 0.0362], ["As", 0.8957, 0.1282, 0.0396], ["As", 0.6202, 0.8832, 0.0401], ["As", 0.8857, 0.6168, 0.0362], ["Al", 0.9767, 0.2574, 0.9956], ["In", 0.2783, 0.9626, 0.0033], ["Al", 0.9962, 0.7596, 0.0018], ["In", 0.3005, 0.4992, 0.9954], ["Al", 0.498, 0.2718, 0.9961], ["In", 0.7848, 0.9787, 0.0044], ["Al", 0.5009, 0.7629, 0.0019], ["In", 0.7647, 0.4778, 0.9942], ["O", 0.9147, 0.9554, 0.7152], ["Sr", 0.2917, 0.455, 0.9005], ["Sr", 0.717, 0.5195, 0.8837], ["Sr", 0.7384, 0.9923, 0.4338], ["O", 0.534, 0.7021, 0.6093], ["O", 0.4382, 0.1491, 0.4955], ["O", 0.9573, 0.3779, 0.686], ["O", 0.4343, 0.2872, 0.6149], ["Sr", 0.7767, 0.3177, 0.6018], ["Sr", 0.0499, 0.3714, 0.5457], ["Sr", 0.2335, 0.7746, 0.9408], ["Sr", 0.7861, 0.6154, 0.6026], ["O", 0.2074, 0.981, 0.4763], ["Sr", 0.9918, 0.9939, 0.4963], ["O", 0.0407, 0.1882, 0.9615], ["Sr", 0.09, 0.7443, 0.7595], ["O", 0.2315, 0.9983, 0.9519], ["Sr", 0.5608, 0.1359, 0.6245], ["O", 0.2841, 0.2412, 0.9056], ["O", 0.7536, 0.1868, 0.4245], ["O", 0.8838, 0.7164, 0.7689], ["Sr", 0.0593, 0.1124, 0.5878], ["Sr", 0.501, 0.4182, 0.8338], ["Sr", 0.8484, 0.3318, 0.8222], ["Sr", 0.247, 0.6124, 0.6899], ["Sr", 0.7482, 0.9303, 0.8843], ["O", 0.5478, 0.8473, 0.4961], ["O", 0.6851, 0.613, 0.4935], ["O", 0.7757, 0.0233, 0.4955], ["Sr", 0.0625, 0.2462, 0.8968], ["Sr", 0.3207, 0.5971, 0.7944], ["Sr", 0.0716, 0.0321, 0.7449], ["O", 0.3958, 0.8475, 0.9827], ["Sr", 0.4937, 0.7014, 0.5455], ["Sr", 0.2298, 0.8424, 0.8372], ["Sr", 0.9277, 0.6107, 0.5267], ["Sr", 0.6174, 0.1232, 0.8408], ["O", 0.5913, 0.7224, 0.9698], ["Sr", 0.2559, 0.2318, 0.8341], ["Sr", 0.0007, 0.4799, 0.7355], ["Sr", 0.7742, 0.7423, 0.9456], ["O", 0.3734, 0.8024, 0.7949], ["O", 0.5383, 0.0389, 0.4211], ["Sr", 0.8739, 0.7307, 0.7005], ["O", 0.668, 0.735, 0.8899], ["O", 0.2198, 0.2359, 0.558], ["Sr", 0.3861, 0.8597, 0.736], ["Sr", 0.1699, 0.7707, 0.4967], ["O", 0.7526, 0.9969, 0.9514], ["Sr", 0.4309, 0.2833, 0.5531], ["Sr", 0.0028, 0.513, 0.9505], ["Sr", 0.4135, 0.962, 0.4683], ["O", 0.4517, 0.2176, 0.8394], ["Sr", 0.7384, 0.5679, 0.7748], ["Sr", 0.6492, 0.4533, 0.5275], ["O", 0.1528, 0.1173, 0.6465], ["Sr", 0.5594, 0.6958, 0.4521], ["O", 0.5788, 0.5384, 0.414], ["O", 0.1954, 0.0417, 0.8544], ["O", 0.7927, 0.5407, 0.9446], ["O", 0.6483, 0.2165, 0.5605], ["Sr", 0.9627, 0.8345, 0.5893], ["O", 0.872, 0.3433, 0.9782], ["O", 0.9966, 0.3062, 0.6061], ["Sr", 0.22, 0.1787, 0.4966], ["O", 0.2164, 0.8286, 0.6182], ["O", 0.1954, 0.5608, 0.7484], ["Sr", 0.2104, 0.6457, 0.5864], ["O", 0.4889, 0.9761, 0.5815], ["O", 0.0046, 0.2165, 0.4975], ["O", 0.1102, 0.5409, 0.5068], ["O", 0.3045, 0.7591, 0.5418], ["O", 0.001, 0.5406, 0.4215], ["O", 0.2911, 0.4418, 0.8364], ["Sr", 0.4157, 0.8447, 0.6396], ["O", 0.0862, 0.4448, 0.901], ["Sr", 0.5864, 0.0431, 0.5303], ["O", 0.8659, 0.3808, 0.395], ["O", 0.0409, 0.2671, 0.8338], ["O", 0.202, 0.7072, 0.4345], ["O", 0.4194, 0.7259, 0.6918], ["O", 0.0108, 0.9298, 0.7928], ["Sr", 0.0292, 0.5001, 0.6408], ["O", 0.385, 0.3505, 0.9798], ["O", 0.7446, 0.7396, 0.4306], ["O", 0.3031, 0.5857, 0.9495], ["Sr", 0.5507, 0.9969, 0.9556], ["O", 0.4694, 0.4906, 0.5552], ["O", 0.7825, 0.7658, 0.6452], ["O", 0.0577, 0.702, 0.9657], ["O", 0.6767, 0.3485, 0.4769], ["O", 0.7002, 0.9336, 0.8225], ["O", 0.7849, 0.7692, 0.5608], ["Sr", 0.9857, 0.9826, 0.9371], ["O", 0.8662, 0.5283, 0.8387], ["Sr", 0.477, 0.4881, 0.6167], ["Sr", 0.3422, 0.0254, 0.8941], ["O", 0.7512, 0.1985, 0.6546], ["Sr", 0.5463, 0.2423, 0.4454], ["Sr", 0.197, 0.0266, 0.4174], ["Sr", 0.4883, 0.6694, 0.9175], ["Sr", 0.971, 0.7447, 0.4272], ["Sr", 0.2806, 0.938, 0.5672], ["O", 0.9625, 0.7849, 0.4865], ["Sr", 0.765, 0.2065, 0.9295], ["Sr", 0.8226, 0.9059, 0.7717], ["O", 0.6821, 0.4752, 0.6353], ["Sr", 0.7555, 0.499, 0.4427], ["O", 0.3651, 0.8951, 0.4034], ["O", 0.5037, 0.4793, 0.8931], ["O", 0.8993, 0.1146, 0.8955], ["Sr", 0.9998, 0.0381, 0.8449], ["O", 0.998, 0.0346, 0.419], ["Sr", 0.9695, 0.2346, 0.4346], ["O", 0.944, 0.8657, 0.8851], ["O", 0.826, 0.3862, 0.763], ["O", 0.5822, 0.9533, 0.6569], ["Sr", 0.2413, 0.205, 0.9646], ["O", 0.1943, 0.8965, 0.7233], ["Sr", 0.7815, 0.9925, 0.6678], ["Sr", 0.7558, 0.8084, 0.5016], ["Sr", 0.0812, 0.4845, 0.8392], ["O", 0.352, 0.8097, 0.8891], ["O", 0.8429, 0.4261, 0.5467], ["O", 0.8557, 0.8871, 0.3872], ["O", 0.5572, 0.5922, 0.808], ["O", 0.0422, 0.6367, 0.6912], ["Sr", 0.1753, 0.5069, 0.4507], ["Sr", 0.2385, 0.2898, 0.6234], ["O", 0.5606, 0.0567, 0.8972], ["O", 0.7356, 0.5852, 0.7127], ["Sr", 0.1103, 0.9268, 0.6624], ["O", 0.8988, 0.8578, 0.9869], ["Sr", 0.547, 0.7776, 0.832], ["O", 0.0782, 0.9493, 0.5502], ["Sr", 0.9292, 0.7284, 0.8355], ["Sr", 0.7547, 0.3859, 0.6946], ["Sr", 0.6122, 0.6663, 0.6718], ["O", 0.3854, 0.3927, 0.407], ["Sr", 0.5009, 0.2708, 0.9045], ["O", 0.1235, 0.6789, 0.8205], ["Sr", 0.6587, 0.8636, 0.6028], ["Sr", 0.7963, 0.2292, 0.5112], ["O", 0.0012, 0.6232, 0.5874], ["O", 0.5684, 0.2021, 0.9633], ["Sr", 0.9641, 0.1988, 0.6599], ["O", 0.2401, 0.5025, 0.6339], ["O", 0.1878, 0.233, 0.4308], ["O", 0.691, 0.3023, 0.8694], ["O", 0.933, 0.999, 0.6252]]}, "definitions": "The barrier for holes is the channel's valence edge less the insulator's, and that for electrons is the insulator's conduction edge less the channel's. By our own rule, the glass's valence edge passes over one filled level for every 20 anions, which in oxides usually puts it 0.2 to 0.7 eV under the highest, and with nitrogen can put it further. Its conduction edge passes over up to as many empty levels that are spread over fewer than ten atoms.", "run_times": ["r²SCAN and HSE06 on the channel's crystal in our DFT code (8 atoms): 322 s on 16 vCPUs (Intel Xeon).", "melt, quench and vibrations of the glass with PET-MAD, 6 runs (100 atoms): 852 to 1,405 s each on 4 vCPUs (AMD EPYC, Intel Xeon).", "r²SCAN relaxation of the glass in our DFT code, 6 runs (100 atoms): 129 to 1,080 s each on 16 vCPUs (AMD EPYC, Intel Xeon).", "levels of the glass in our DFT code, once with HSE06 and twice with dielectric-dependent PBE0, 6 runs (100 atoms): 289 to 394 s each on 16 vCPUs (AMD EPYC, Intel Xeon).", "melt and quench of the insulator on the channel with PET-MAD, 10 runs (238 atoms): 658 to 1,352 s each on 16 vCPUs (AMD EPYC, Intel Xeon).", "r²SCAN relaxation of the stack in our DFT code, 10 runs (238 atoms): 354 to 1,083 s each on 16 vCPUs (AMD EPYC, Intel Xeon)."]}